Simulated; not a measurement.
{"formula": "Cd3PCl3", "space_group": "P-3m1", "property": "dielectric response", "method": {"name": "r²SCAN perturbation theory for the field, and r²SCAN+rVV10 finite displacements for the vibrations, at 0 K", "program": "dft", "known_error": "In our tests against measurements, in r²SCAN, electronic permittivities of main-group and closed-shell compounds were typically 4% too high (65 crystals), and static ones under 20 were 4% off (85, mostly measured at room temperature)."}, "notes": ["The indices and the reflectance, at normal incidence, hold well below the gap and above the vibrations, and the polarisability is by Clausius and Mossotti's relation. A single permittivity is a mean over directions, and the single index and the reflectance follow from the mean electronic permittivity. The principal indices are listed lowest first, and the birefringence is their spread.", "Tensors have x along a and y in the plane of a and b, and a Born tensor is that of the atom at its site's listed position, with a row for each direction of the field. An element's sites are numbered in the structure's order.", "The listed frequencies are harmonic, at Γ and transverse, with each degenerate set given once. Stability away from Γ wasn't calculated.", "The remaining notes are on the crystal's structure and ground state.", "The gap in r²SCAN+rVV10 is typically 20 to 30% too narrow, by our tests."], "structure": {"cell": {"a": 7.633, "c": 7.101}, "sites": [["Cd", "1a", 0, 0, 0], ["Cd", "2d", "1/3", "2/3", 0.0073], ["Cd", "3f", 0.5, 0, 0.5], ["P", "2d", "1/3", "2/3", 0.3519], ["Cl", "6i", 0.1695, 0.8305, 0.8026]], "relaxed_in": "r²SCAN+rVV10", "starting_structure": "a calculated one from the Materials Project"}, "values": {"static_permittivity": 10.9, "electronic_permittivity": 4.47, "ionic_permittivity": 6.42, "refractive_index": 2.11, "principal_refractive_indices": [2.087, 2.087, 2.166], "birefringence": 0.079, "reflectance_below_the_gap": 0.128, "electronic_polarisability_Å3_per_formula_unit": 22.9, "static_permittivity_tensor": [[10.8, 0, 0], [0, 10.8, 0], [0, 0, 11.0]], "electronic_permittivity_tensor": [[4.35, 0, 0], [0, 4.35, 0], [0, 0, 4.69]], "born_charges_e": [{"site": "Cd1", "mean": 2.74, "tensor": [[3.07, 0, 0], [0, 3.07, 0], [0, 0, 2.07]]}, {"site": "Cd2", "mean": 2.02, "tensor": [[1.72, 0, 0], [0, 1.72, 0], [0, 0, 2.62]]}, {"site": "Cd3", "mean": 1.67, "tensor": [[0.91, 0, 0], [0, 2.31, 0.1], [0, 0.01, 1.8]]}, {"site": "P", "mean": -1.24, "tensor": [[-1.2, 0, 0], [0, -1.2, 0], [0, 0, -1.32]]}, {"site": "Cl", "mean": -1.55, "tensor": [[-1.63, 0.24, 0.15], [0.24, -1.35, -0.09], [0.15, -0.08, -1.68]]}], "infrared_active_frequencies_cm-1": [34, 54, 70, 76, 87, 92, 116, 165, 165, 185, 203, 233, 364, 389], "permittivity_that_each_adds": [0.04, 1.04, 0.03, 0.33, 1.29, 0.97, 1.14, 0.34, 0.51, 0.23, 0.35, 0.01, 0.09, 0.04], "other_optical_frequencies_cm-1": [23, 50, 83, 95, 110, 115, 148, 166, 193, 250, 308, 363], "highest_polar_longitudinal_frequency_cm-1": 395}, "ground_state": {"method": "r²SCAN+rVV10", "program": "dft", "energy_above_hull_meV_per_atom": 4, "magnetic_order": "none"}, "notes_on_the_results": {"notes": ["Of the 6.42 that the ions add to the mean permittivity, 1.29 comes from the vibration at 87 cm⁻¹ (kinetic energy 76% Cd and 23% Cl), 1.14 from that at 116 cm⁻¹ (60% Cd and 38% Cl) and 1.04 from that at 54 cm⁻¹ (87% Cd). The polar vibrations' mean frequency, weighted by what each adds and taken over inverse squares, is 87 cm⁻¹.", "The lowest optical vibration's kinetic energy is 99% Cd, and the highest one's 84% P and 15% Cd.", "The structure's symmetry forbids piezoelectricity."]}, "run_times": {"this_property": ["r²SCAN+rVV10 finite-difference Γ-point phonons with their ground state (14 atoms, 48 k-points): 60 s on 16 vCPUs (AMD EPYC).", "r²SCAN DFPT permittivity and Born charges with their ground state (14 atoms, 48 k-points, further k-points of its own for the field's response): 16 s on 16 vCPUs (AMD EPYC).", "Together these used 20 vCPU-minutes."]}}